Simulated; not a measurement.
{"formula": "Pd5Cd", "space_group": "Cmmm", "property": "optical response and colour of a metal", "method": {"name": "r²SCAN", "program": "dft", "known_error": "In our tests on 21 metals, its reflectance near 633 nm missed the measured one by 4 percentage points in the median, but by 19 to 28 in copper, TiN and AuAl₂, and in an earlier test by 38 in VN."}, "notes": ["The spectrum is that of independent particles, without local fields or spin–orbit coupling. The free electrons' damping isn't calculated, but taken as 0.1 eV. The transitions between bands are smeared by 0.1 eV, and their lifetimes, which would smooth peaks and dips, are left out.", "A reflectance is a flat surface's at normal incidence, and the colour is that of its mirror reflection in daylight. They and ε are means over polarisations. The film is free-standing and has that mean ε, and the sunlight is AM1.5G. The sphere is far smaller than the wavelength, and a value for a range is a mean over photon energy.", "The lowest plasmon is taken as the first energy at which ε₁ rises through zero with an ε₂ under 2, or under 5 if that zero is sharp."], "values": {"unscreened_plasma_energy_of_free_electrons_eV": 5.01, "least_unscreened_plasma_energy_over_polarisations_eV": 4.37, "polarisation_of_plasmon_and_onset": "along a", "lowest_plasmon_eV": null, "interband_onset_eV": null, "reflectance_percent": {"450 nm": 59, "550 nm": 65, "633 nm": 68, "650 nm": 69}, "permittivity_at_633_nm": {"ε1": -12, "ε2": 18}, "interband_ε2": {"0.5 eV": 84, "0.75 eV": 61, "1 eV": 48, "1.25 eV": 35, "1.5 eV": 26, "2 eV": 17, "3 eV": 9.6, "5 eV": 5.1}, "plasmonic_quality_−ε1/ε2_at_633_nm": 0.69, "colour_CIELAB": {"L*": 85, "a*": 0, "b*": 5, "C*": 5}, "sunlight_absorbed_by_an_opaque_piece_percent": 30, "daylight_through_a_10_nm_film_percent": 26, "width_of_hyperbolic_range_eV": 0.0, "absorption_of_a_small_sphere_in_water_um2_per_um3": {"400 to 700 nm": 19, "700 to 1350 nm": 3.6}, "mean_interband_ε2_from_800_to_2500_nm": 48}, "structure": {"cell": {"a": 3.891, "b": 12.005, "c": 3.988}, "sites": [["Pd", "2a", 0, 0, 0], ["Pd", "4i", 0, 0.3316, 0], ["Pd", "4j", 0, 0.1683, 0.5], ["Cd", "2c", 0.5, 0, 0.5]], "relaxed_in": "r²SCAN", "starting_structure": "a calculated one from the Alexandria database"}, "ground_state": {"method": "r²SCAN", "program": "dft", "energy_above_hull_meV_per_atom": 0, "magnetic_order": "none"}, "notes_on_the_results": {"notes": ["The free electrons' plasma energy is 5.01 eV (5.6 along a, 4.4 along b and 4.9 along c). The plasmon is given for light polarised along a, where the crystal conducts best. That polarisation's ε₁ first rises through zero at 7.14 eV, but with an ε₂ of 2.1 that is too damped to count as a plasmon. With such a loss a zero counts only if its width is under a fifth of its energy, and this one's width is 4.78 eV. That polarisation has no plasmon up to 24 eV.", "For light polarised along a, the ε₂ of the transitions between bands is already over 1 at 0.3 eV, the lowest energy that is looked at, so no onset is given.", "At 633 nm, depending on the polarisation, it reflects 69% along a, 65% along b and 70% along c, a contrast of 5 points.", "The absorption of a small sphere of it in water has no strong, clear peak between 0.5 and 5 eV, but rises to 99 μm² per μm³ by 5 eV. The sphere's plasmon needs ε₁ near −3.5 and a small ε₂.", "From 7.15 eV to 7.21 eV, ε₁ is negative for one polarisation and positive for another. But to count as hyperbolic it has to be larger in size than ε₂ in both, and no such range is 0.05 eV wide. Within that stretch it comes nearest at 7.18 eV, where ε is 0.03 + 2.1i along a, 0.02 + 2.1i along b and −0.04 + 2.1i along c."]}, "run_times": {"this_property": ["r²SCAN single point with independent-particle optics (6 atoms, 648 k-points, 324-point k-mesh for the optics, 111 bands, k·p interpolation between the k-points): 2.0 min on 4 vCPUs (Intel Xeon)."]}}